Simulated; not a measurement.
{"film": "RuSi", "face": "CsCl-type RuSi(110)", "precursor": "RuH2(PF3)4", "co_reactants": ["SiH3CH3"], "about": "A calculated cycle of thermal atomic layer deposition (ALD), in growth on one face of the film itself, so it says nothing of nucleation on another material. Its values are calculated, and use a measurement only where they say so. The precursor and the process may never have been tried, and volatility wasn't calculated. * marks an adsorbed species, (g) a gas and (s) a solid. Formulas show which atoms are joined, and no multiple bonds.", "caveat": "In rev-vdW-DF2's tests of this slab with Cl, CO and an adatom, a finer k-mesh than the energies' moved an energy of adsorption by up to 0.03 eV (1.5%), a wider cell (where the site was the same) by 0.02 eV (1.1%), and more held layers by 0.04 eV (2.2%), where the percentages are of those energies' mean size. The film is taken to be this form of the crystal, though it may grow in another, or be amorphous.", "series": ["Thermal ALD on CsCl-type RuSi(110) with SiH3CH3, in which the metal's precursor changes", "Thermal ALD on CsCl-type RuSi(110) from RuH2(PF3)4, in which the co-reactant changes", "Thermal ALD from RuH2(PF3)4 and SiH3CH3, in which the film or its face changes"], "conditions": "RuH2(PF3)4 at 10 Pa for 2 s, then SiH3CH3 at 100 Pa for 10 s, each followed by 5 s in vacuum.", "method": {"slab": "The slab was cut from the crystal at rev-vdW-DF2's lattice (a = 2.931 Å), and is 6.3 Å thick, with its lowest 50% of atoms held and Ru and Si outermost. In rev-vdW-DF2 it had the lowest surface energy of 8 endings of 5 low-index faces that aren't polar, each in its smallest cell, at chemical potentials midway between those of the film's equilibria with its two neighbouring solids.", "dft": "Plane-wave PAW DFT in our DFT code. Each adsorbed fragment and each step was calculated alone on a slab about 11 to 14 Å wide. Learned potentials proposed poses and paths, and rev-vdW-DF2 gave the structures and the adsorbates' harmonic vibrations. r²SCAN+rVV10, optB88-vdW and RPBE are single points on those. optB88-vdW is close kin to rev-vdW-DF2, so their agreement shows little. RPBE has no dispersion, and can leave a molecule unbound on those structures, which acts as a false barrier to its landing, so its kinetics means little for bulky precursors.", "network": "The steps were listed by rule: the loss of each ligand, the scissions of small fragments, chosen transfers of H and of ligands, and the ways to volatile products. A step outside that list may be faster. A metal complex or silane that any of our cycles doses is taken only in the pose in which it lands, even where a step makes it on the face. Some have a form that is lower by 0.2 to about 2 eV, so such a step can be far too slow. No step here joins C* to C2*, which can matter. ", "rates": "Harmonic transition-state theory, on the adsorbates' own modes less a saddle's lowest, with those under 50 cm⁻¹ raised to that, and ideal gases with their full entropy. There's no tunnelling, and equivalent paths count once. Diffusion and a molecule's landing in its adsorbed state are assumed to have no barrier. An atom joins or leaves a solid, with no barrier, as a bare adatom. On a flat face a lone one usually lies well above the solid, so the last ligand may leave more easily at a real step or island. A metal atom can also do so with one of the face's O, as at a kink, and in a further run with one halogen. Either can give etching, which may or may not be real. Where DFT's layers of a compound film's own elements, or of Al or Zn, gather into islands, atoms also pass straight between those and the solids, which can speed etching as well as growth, though a step's values are a lone adatom's. Other atoms first have to leave theirs.", "simulation": "Our own mean-field rate equations, with 15 sites a nm² and nothing fitted to measurements, ran from the clean face for up to 100 cycles. Residues can go on building up for thousands, so even a growth that isn't marked as still changing may later fall, or stop. By-products never return, one with a metal, Si or B but no C or H leaves no faster than its vapour pressure in that functional allows (where it isn't also a reactant, and the calculated solids and 100 Pa of O2 can make it up; RPBE's is often many powers of ten above the others', and can give false etching), and the face keeps its structure. In a cycle, residues stay on top and block the face, and a solid that their chemical potentials favour is only noted. The precursor was also run by itself, on the steps that all its cycles on this face share, and once more with its metal's carbides, nitrides, oxides and phosphides free to grow and one atomic layer of the film within reach. Any carbon of its own can also become graphite, with no barrier, in a third such run, and in no other. In those three its own O, and its N except on a nitride, are crowded as its other fragments are. No other solid has a surface of its own, so the model can miss the growth of an oxide that ends a real window. The cycles ended sooner only where they repeated exactly, or were very slow to integrate. Any others are marked as still changing if their deposit varied by over 5% plus 0.005 atoms a nm² in the last 30, unless they swing. A swing's mean can depend on the time steps. The metal and each calculated compound of the film's two elements can grow, with no barrier to nucleation or to mixing, though a bare metal atom reaches a compound only through its pure solid, and one atomic layer of the earlier film can react in each cycle, or in the whole of a reactant's run by itself. Many windows rest on that depth. Si or B that nothing takes up stays adsorbed, so its dose limits itself by assumption. Bare foreign adatoms that are under 1e-20 a site name no solid, unless the face also holds islands of them, or bare carbon chains.", "crowding": "A fragment's binding weakens as in DFT's layers of it, or of one with the same two or more atoms other than H, and steeply beyond the densest, which a small cell can make too sharp for a large ligand. Any other, and NH3, is raised by the layer's spreading pressure times its van der Waals footprint, and if it's volatile by at most its binding. Any attraction in DFT's layers is left out, unless single atoms gather into islands. A gas with a calculated vapour pressure counts as volatile above 1e-4 Pa, a sharp switch that can itself start or stop the growth. Only this cycle's own layers lend their curves, so another cycle on this face may crowd the same fragment differently. A molecule that may lie on top of the layer takes almost no room, so one that evaporates slowly can pile up past a layer. A metal complex's saddle is raised as its reactants are, and any other by the mean of its two sides. There are no hydrogen bonds between unlike species, so NH3 and H2O are hindered too much. In 5678 of our rev-vdW-DF2 calculations of a fragment or a saddle in a layer of another, made after this rule was chosen, the mean rise was 0.52 eV, and 0.80 eV by this rule, whose mean error was 0.50 eV (77% of the rises' mean size). 40% of those layers were of O, CO, Cl or F, and 75% on pure metals. A full layer can jam, since a step's products need their whole size in it, which can give a false lack of growth. Growth can be very sensitive to those sizes: making one residue 7% smaller cut one cycle's a hundredfold, and giving fragments that differ only in H their own sizes, in place of one, moved some onsets by over 200 K, in several functionals alike. The model also assumes that H crowds only H, that bare metal atoms crowd only each other, that a co-reactant's own O, N, halogen, Si, B, Al or Zn species crowd only each other (but for O beside a halide or oxide precursor), and that all the rest crowd each other. In DFT's layers those groups do crowd each other. The assumption stands in for a real layer's defects and for reactions on top of it, so the groups' amounts can add up to more than a real face holds. One further run has a single group."}, "checks_against_measurements": ["This model missed our pass mark against published processes (70% of each outcome right, and temperatures within 50 K, better than guessing their median and 75% in order). So did an earlier version, whose cases guided its changes. It ran at its own doses, on flat faces, and is fitted to no case, but wasn't built blind to any. Growth counted, self-limited or not, at any temperature that the paper tried, unless one foreign solid stayed favoured. The figures are rev-vdW-DF2's. Its new cases are too few for a pass. Of 6 processes that grew the metal, it grew it in 3, but all of those are just old cases with one more dose. In 6 that grew an oxide or a nitride, it grew no metal, but nothing else either. For 7 precursors, its temperatures of decomposition were a mean 219 K from the published ones (42% of the absolute temperature; +162 K with its sign), or 120 K (23%; +40 K) if their carbon can become graphite, against 85 K for guessing their median. Many of the published ones are only upper bounds, and one is disputed. On the old cases, which are no test of the changes, it grew the metal in 19 of the 24 that did (RPBE in 4, and rev-vdW-DF2 in 2 if every adsorbate crowds every other), and wrongly in 3 of the 11 that didn't. It was off by 78 K (16%; +58 K) in 18 lowest reported temperatures of growth, against 47 K for guessing, and by 267 K (50%; +255 K) in 8 of decomposition, or 126 K (24%; +37 K) with graphite, against 86 K. Temperatures outside 50 to 650 °C count as those ends, and without graphite 9 of the 15 precursors didn't decompose below 650 °C. Most of the processes that grew the metal burn the ligands of Ru, Rh or Ir, and none confirms the model's growth from a chloride, or of a silicide or an aluminide.", "Against the tabulated enthalpies of 26 whole reactions of 12 precursors (halides, carbonyls and RuO₄), for each molecule of precursor, the mean absolute error was 1.57 eV (47% of the mean size) in rev-vdW-DF2, 1.59 (47%) in r²SCAN+rVV10, 1.94 (57%) in optB88-vdW and 1.76 (52%) in RPBE. Every one was too far uphill in every method, so the methods' spread doesn't show this error. VASP repeated three of them in all but RPBE, and was a further 0.05 to 0.36 eV uphill (2% to 13% of the error). In rev-vdW-DF2, 93 differences between them of over 0.3 eV (5.1 on average) were 15% off, and 95% had the right sign. So rev-vdW-DF2 missed our pass mark (0.5 eV and 15%). For 3 that burn two precursors' ligands, the mean absolute error was 5.53 eV (8.9% of the mean size) in rev-vdW-DF2, 4.46 (7.1%) in r²SCAN+rVV10, 5.67 (9.1%) in optB88-vdW and 4.88 (7.8%) in RPBE. So rev-vdW-DF2 missed our pass mark (the same).", "Against 15 barriers of small molecules on Ru, Rh, Ir and NiAl, derived from measurements (three are those of functionals that match molecular beams, one of them RPBE), the mean absolute error was 0.41 eV (46% of the mean size) in rev-vdW-DF2, 0.50 (55%) in r²SCAN+rVV10, 0.35 (39%) in optB88-vdW and 0.16 (18%) in RPBE. On average rev-vdW-DF2 put the 7 from the gas 0.56 eV (77%) too low, the 5 splittings on the surface 0.29 eV (31%) too low and the 3 recombinations 0.28 eV (22%) too high. In rev-vdW-DF2, 29 differences between them of over 0.2 eV (0.87 on average) were 58% off, and 86% had the right sign. So rev-vdW-DF2 missed our pass mark (0.2 eV and 25%, with differences under 50% off and 85% right in sign). RPBE met it. Trends between faces are barely tested. No measured case had a halogen, a precursor or a large ligand, or was on Mo or a silicide.", "Against 9 binding energies of H, O and small molecules on Ru, Rh and Ir, derived from measurements, the mean absolute error was 0.33 eV (29% of the mean size) in rev-vdW-DF2, 0.49 (43%) in r²SCAN+rVV10, 0.33 (29%) in optB88-vdW and 0.29 (25%) in RPBE. In rev-vdW-DF2, all of them were too strong. RPBE's error is mostly that of NH₃ and two alkanes, which it binds too weakly or not at all. In rev-vdW-DF2, 7 differences between them of over 0.2 eV (0.61 on average) were 25% off, and 100% had the right sign. So rev-vdW-DF2 missed our pass mark (0.2 eV and 25%, with differences under 50% off and 85% right in sign). Trends between faces are barely tested. No measured case had a halogen, a precursor or a large ligand, or was on Mo or a compound."], "this_network": {"fragments": 65, "steps": {"with a saddle": 86, "with no saddle on their lowest proposed path": 4, "with an estimated top": 5, "dropped, since a fragment of theirs falls apart by itself": 1}, "layers": 14}, "how_steps_are_given": "All are for the bare face, and count from reactants that lie apart, so crowding changes them. A rate is the constant times each reactant's coverage, and a landing's is for one site at its dose's pressure. The lists of fastest steps rank only scissions, chosen transfers and desorption, and not additions or most other reverse steps, which may be faster.", "cycle": {"simulation": "rev-vdW-DF2's at 300 °C", "outcome": "self-limited growth, off the film's composition, with solid C favoured; the precursor by itself deposits more if its residues can form Ru2P", "its last cycle's balance for each Ru atom, to two figures, without traces but with side reactions, which an endless supply of gas can make huge": "RuH2(PF3)4(g) + 1.5 SiH3CH3(g) → 0.5 Ru2Si3(s) + 4 PF3(g) + 0.75 C2H2(g) + 4.8 H2(g)", "route": "One closed route along that cycle's net flows, for one unit of Ru2Si3. Others run beside it, so its net reaction needn't be the balance.", "net": {"reaction": "2 RuH2(PF3)4(g) + 3 SiH3CH3(g) → Ru2Si3(s) + 8 PF3(g) + 3/2 C2H2(g) + 19/2 H2(g)", "electronic energy, and free energy at 200, 300 and 400 °C with each gas at 1 bar, in eV": {"rev-vdW-DF2": [6.67, -3.65, -5.51, -7.37], "r²SCAN+rVV10": [9.29, -1.04, -2.89, -4.75], "optB88-vdW": [7.01, -3.31, -5.17, -7.03], "RPBE": [6.18, -4.14, -6.0, -7.86]}, "by_other_methods": {"about": "Enthalpy at 298 K, partly from measurement. The gases and the solid's free atoms are in each method, in Gaussians, with rev-vdW-DF2's vibrations. The atoms condense by their elements' measured enthalpies of sublimation (CRC Handbook, 2000), and a compound forms from its elements in rev-vdW-DF2. It has no spin–orbit coupling, whose lowering of a heavy atom would put deposition further downhill. No rate or simulation uses it. Against the tabulated enthalpies of 12 reductions of gaseous halides and oxides by H₂, the mean absolute error was 0.46 eV (20% of the mean size) in ωB97M-V, 0.55 (23%) in ωB97M(2) and 0.35 (15%) in CCSD(T). So ωB97M-V missed our pass mark (0.5 eV and 15%). On the 26 reactions by which the slabs' methods were checked, the mean absolute error was 0.72 eV (21% of the mean size) in ωB97M-V, 0.85 (25%) in ωB97M(2) and 0.32 (9.4%) in CCSD(T). On the 3 that burn ligands, the mean absolute error was 1.68 eV (2.7% of the mean size) in ωB97M-V, 1.68 (2.7%) in ωB97M(2) and 0.32 (2.1%) in CCSD(T) (on the 1 that gave a value). No scored case had Rh or Ir.", "enthalpy_at_25_°C_eV": {"CCSD(T)": 6.1, "ωB97M-V": 5.97, "ωB97M(2)": 7.1}}}, "doses": [{"dose": "RuH2(PF3)4", "sum": "2 RuH2(PF3)4(g) + 3 Si* → Ru2Si3(s) + 8 PF3(g) + 2 H2(g)", "steps": [{"step": "RuH2(PF3)4(g) → RuH2(PF3)4*", "times": "2", "rev-vdW-DF2": [-0.84, 0.0, 3.6, 3.5, 3.5], "r²SCAN+rVV10": [-1.14, 0.0, 3.6, 3.5, 3.5], "optB88-vdW": [-0.97, 0.0, 3.6, 3.5, 3.5], "RPBE": [0.96, 0.96, -12.5, -10.6, -9.2]}, {"step": "RuH2(PF3)4* → RuH2(PF3)3* + PF3*", "times": "2", "rev-vdW-DF2": [-2.18, 0.16, 11.4, 11.7, 11.9], "r²SCAN+rVV10": [-2.22, 0.23, 10.7, 11.1, 11.4], "optB88-vdW": [-2.11, 0.16, 11.4, 11.7, 11.9], "RPBE": [-2.24, 0.25, 10.4, 10.9, 11.2], "bonds_at_the_saddle": "Ru–P 2.96 Å", "log10_prefactor": 13.1}, {"step": "RuH2(PF3)3* → RuH(PF3)3* + H*", "times": "2", "rev-vdW-DF2": [-0.28, 0.36, 9.7, 10.3, 10.8], "r²SCAN+rVV10": [-0.41, 0.3, 10.3, 10.8, 11.2], "optB88-vdW": [-0.23, 0.41, 9.1, 9.9, 10.4], "RPBE": [-0.09, 0.48, 8.3, 9.2, 9.8], "bonds_at_the_saddle": "Ru–H 2.24 Å", "log10_prefactor": 13.4}, {"step": "RuH(PF3)3* → Ru(PF3)3* + H*", "times": "2", "rev-vdW-DF2": [0.12, 3.3, 5.2, 6.5], "r²SCAN+rVV10": [0.11, 1.09, 3.0, 4.9, 6.3], "optB88-vdW": [0.12, 1.08, 3.1, 5.0, 6.4], "RPBE": [0.11, 1.0, 4.0, 5.7, 7.0], "bonds_at_the_saddle": "Ru–H 4.34 Å", "log10_prefactor": 14.5}, {"step": "Ru(PF3)3* → Ru(PF3)2* + PF3*", "times": "2", "rev-vdW-DF2": [0.07, 0.92, 2.8, 4.5, 5.7], "r²SCAN+rVV10": [0.14, 1.13, 0.6, 2.7, 4.1], "optB88-vdW": [0.09, 0.87, 3.3, 4.9, 6.1], "RPBE": [0.04, 1.04, 1.5, 3.4, 4.8], "bonds_at_the_saddle": "Ru–P 2.49 Å", "log10_prefactor": 12.6}, {"step": "Ru(PF3)2* → Ru(PF3)* + PF3*", "times": "2", "rev-vdW-DF2": [0.31, -0.7, 1.7, 3.3], "r²SCAN+rVV10": [0.34, 1.45, -2.7, 0.0, 1.9], "optB88-vdW": [0.34, -0.4, 1.9, 3.5], "RPBE": [0.26, 1.26, -0.6, 1.8, 3.4], "bonds_at_the_saddle": "Ru–F 3.44 Å", "log10_prefactor": 12.8}, {"step": "Ru(PF3)* → Ru* + PF3*", "times": "2", "rev-vdW-DF2": [0.12, 1.0, 1.3, 3.2, 4.5], "r²SCAN+rVV10": [-0.06, 0.88, 2.6, 4.2, 5.4], "optB88-vdW": [0.14, 0.91, 2.2, 3.9, 5.1], "RPBE": [0.18, 1.32, -2.2, 0.3, 2.0], "bonds_at_the_saddle": "Ru–P 3.15 Å", "log10_prefactor": 11.9}, {"step": "PF3* → PF3(g)", "times": "8", "rev-vdW-DF2": [1.55, 1.55, 1.0, 3.7, 5.5], "r²SCAN+rVV10": [1.89, 1.89, -2.5, 0.8, 3.1], "optB88-vdW": [1.53, 1.53, 1.3, 3.9, 5.7], "RPBE": [0.98, 0.98, 7.2, 8.8, 9.9], "log10_prefactor": 17.4}, {"step": "2 H* → H2*", "times": "2", "rev-vdW-DF2": [0.1, 0.2, 10.9, 11.2, 11.5], "r²SCAN+rVV10": [0.07, 0.17, 11.2, 11.5, 11.7], "optB88-vdW": [0.12, 0.24, 10.4, 10.8, 11.2], "RPBE": [0.05, 0.16, 11.3, 11.6, 11.8], "bonds_at_the_saddle": "H–H 1.32 Å", "log10_prefactor": 12.9}, {"step": "H2* → H2(g)", "times": "2", "rev-vdW-DF2": [0.35, 0.35, 11.5, 12.1, 12.4], "r²SCAN+rVV10": [0.48, 0.48, 10.1, 10.9, 11.4], "optB88-vdW": [0.26, 0.26, 12.5, 12.8, 13.1], "RPBE": [0.13, 0.13, 13.0, 13.1, 13.1], "log10_prefactor": 15.1}, {"step": "Ru* → Ru(s)", "times": "2", "reaction_energy_eV": {"rev-vdW-DF2": -1.86, "r²SCAN+rVV10": -1.65, "optB88-vdW": -1.77, "RPBE": -1.63}}, {"step": "2/3 Ru(s) + Si* → 1/3 Ru2Si3(s)", "times": "3", "reaction_energy_eV": {"rev-vdW-DF2": -1.12, "r²SCAN+rVV10": -1.31, "optB88-vdW": -1.09, "RPBE": -1.26}}]}, {"dose": "SiH3CH3", "sum": "3 SiH3CH3(g) → 3/2 C2H2(g) + 15/2 H2(g) + 3 Si*", "steps": [{"step": "SiH3CH3(g) → SiH3CH3*", "times": "3", "rev-vdW-DF2": [-1.65, 0.0, 5.1, 5.0, 5.0], "r²SCAN+rVV10": [-1.86, 0.0, 5.1, 5.0, 5.0], "optB88-vdW": [-1.47, 0.0, 5.1, 5.0, 5.0], "RPBE": [-0.89, 0.0, 5.1, 5.0, 5.0]}, {"step": "SiH3CH3* → SiH2CH3* + H*, with no saddle by assumption", "times": "3", "note": "Many starts of SiH3CH3* fell apart as they relaxed on the learned potential PET-MAD, so the simulation lets it split and rejoin with no saddle, beside any path that has one. DFT didn't test that.", "reaction_energy_eV": {"rev-vdW-DF2": 0.02, "r²SCAN+rVV10": 0.06, "optB88-vdW": -0.01, "RPBE": 0.04}}, {"step": "SiH2CH3* → SiHCH3* + H*", "times": "3", "rev-vdW-DF2": [0.23, 0.56, 8.3, 9.2, 9.9], "r²SCAN+rVV10": [0.17, 0.54, 8.5, 9.4, 10.0], "optB88-vdW": [0.32, 0.68, 7.0, 8.1, 9.0], "RPBE": [0.3, 0.66, 7.2, 8.3, 9.1], "bonds_at_the_saddle": "Si–H 3.38 Å", "log10_prefactor": 14.1}, {"step": "SiHCH3* → SiCH3* + H*", "times": "3", "rev-vdW-DF2": [0.04, 0.36, 10.5, 11.1, 11.6], "r²SCAN+rVV10": [0.08, 0.45, 9.6, 10.3, 10.9], "optB88-vdW": [0.04, 0.39, 10.3, 10.9, 11.4], "RPBE": [0.04, 0.39, 10.3, 10.9, 11.4], "bonds_at_the_saddle": "Si–H 3.44 Å", "log10_prefactor": 14.3}, {"step": "SiCH3* → CH3* + Si*", "times": "3", "rev-vdW-DF2": [0.99, 1.44, -3.1, -0.5, 1.4], "r²SCAN+rVV10": [1.19, 1.65, -5.4, -2.4, -0.2], "optB88-vdW": [0.97, 1.41, -2.8, -0.2, 1.6], "RPBE": [1.21, 1.68, -5.7, -2.6, -0.4], "bonds_at_the_saddle": "C–Si 2.91 Å", "log10_prefactor": 12.2}, {"step": "CH3* → CH2* + H*", "times": "3", "rev-vdW-DF2": [0.42, 0.7, 5.7, 6.7, 7.5], "r²SCAN+rVV10": [0.35, 0.63, 6.4, 7.3, 8.0], "optB88-vdW": [0.51, 0.82, 4.4, 5.6, 6.5], "RPBE": [0.71, 0.94, 3.1, 4.6, 5.6], "bonds_at_the_saddle": "C–H 1.61 Å", "log10_prefactor": 12.9}, {"step": "CH2* → CH* + H*", "times": "3", "rev-vdW-DF2": [0.05, 0.24, 11.1, 11.5, 11.7], "r²SCAN+rVV10": [0.11, 0.29, 10.6, 11.0, 11.3], "optB88-vdW": [0.05, 0.27, 10.8, 11.2, 11.5], "RPBE": [0.11, 0.28, 10.7, 11.2, 11.5], "bonds_at_the_saddle": "C–H 1.60 Å", "log10_prefactor": 13.6}, {"step": "2 CH* → C2H2*", "times": "3/2", "rev-vdW-DF2": [-0.45, 0.74, 5.1, 6.5, 7.5], "r²SCAN+rVV10": [-0.54, 0.74, 5.1, 6.5, 7.5], "optB88-vdW": [-0.45, 0.76, 4.9, 6.3, 7.3], "RPBE": [-0.65, 0.67, 5.8, 7.1, 8.0], "bonds_at_the_saddle": "C–C 1.99 Å", "log10_prefactor": 13.0}, {"step": "C2H2* → C2H2(g)", "times": "3/2", "rev-vdW-DF2": [1.87, 1.87, -1.9, 1.5, 3.8], "r²SCAN+rVV10": [2.08, 2.08, -4.2, -0.4, 2.2], "optB88-vdW": [1.77, 1.77, -0.8, 2.3, 4.5], "RPBE": [1.11, 1.11, 6.2, 8.1, 9.5], "log10_prefactor": 17.9}, {"step": "2 H* → H2*", "times": "15/2", "values": "as above"}, {"step": "H2* → H2(g)", "times": "15/2", "values": "as above"}]}]}, "competing_reactions": {"fastest_steps_of_each_reactant_and_ligand": {"RuH2(PF3)4*": [{"step": "RuH2(PF3)4* → RuH2(PF3)3* + PF3*", "values": "as above"}, {"step": "RuH2(PF3)4* → RuH2(PF3)4(g)", "rev-vdW-DF2": [0.84, 0.84, 10.0, 11.5, 12.5], "r²SCAN+rVV10": [1.14, 1.14, 6.7, 8.8, 10.2], "optB88-vdW": [0.97, 0.97, 8.6, 10.3, 11.5], "RPBE": [-0.96, 0.0, 13.0, 13.1, 13.1], "log10_prefactor": 18.8}, {"step": "RuH2(PF3)4* → RuH(PF3)4* + H*", "rev-vdW-DF2": [-0.16, 0.25, 10.2, 10.6, 11.0], "r²SCAN+rVV10": [-0.18, 0.26, 10.0, 10.5, 10.9], "optB88-vdW": [-0.15, 0.28, 9.8, 10.4, 10.7], "RPBE": [-0.06, 0.34, 9.1, 9.8, 10.2], "bonds_at_the_saddle": "Ru–H 2.68 Å", "log10_prefactor": 12.8}], "SiH3CH3*": [{"step": "SiH3CH3* → SiH2CH3* + H*, with no saddle by assumption", "values": "as above"}, {"step": "SiH3CH3* → SiH2CH3* + H*", "rev-vdW-DF2": [0.02, 0.36, 10.0, 10.6, 11.1], "r²SCAN+rVV10": [0.06, 0.45, 9.1, 9.9, 10.4], "optB88-vdW": [-0.01, 0.36, 10.0, 10.6, 11.1], "RPBE": [0.04, 0.4, 9.5, 10.2, 10.7], "bonds_at_the_saddle": "Si–H 3.26 Å", "log10_prefactor": 13.8}, {"step": "SiH3CH3* → SiH3CH3(g)", "rev-vdW-DF2": [1.65, 1.65, -0.8, 2.2, 4.2], "r²SCAN+rVV10": [1.86, 1.86, -3.0, 0.4, 2.7], "optB88-vdW": [1.47, 1.47, 1.2, 3.8, 5.6], "RPBE": [0.89, 0.89, 7.3, 8.9, 10.0], "log10_prefactor": 16.7}], "PF3*": [{"step": "PF3* → PF3(g)", "values": "as above"}, {"step": "PF3* → PF2* + F*", "rev-vdW-DF2": [0.01, 1.15, 0.7, 2.8, 4.3], "r²SCAN+rVV10": [0.16, 1.37, -1.5, 1.0, 2.7], "optB88-vdW": [-0.08, 1.08, 1.5, 3.5, 4.9], "RPBE": [0.04, 1.24, -0.2, 2.1, 3.7], "log10_prefactor": 13.0}]}, "the_precursor_alone": {"about": "One dose and purge of the precursor on the clean face at 400 °C, in rev-vdW-DF2's simulation.", "gases_given_off_less_taken_up_per_nm2": {"PF3(g)": 390, "RuH2(PF3)4(g)": -99, "H2(g)": 98, "SiHF3(g)": 2.1, "SiF4(g)": 2.1, "SiF2(g)": 0.015}, "left_on_each_nm2": {"P*": 4.8}, "one_of_its_routes": "RuH2(PF3)4(g) → Ru(s) + 4 PF3(g) + H2(g)", "steps": [{"step": "RuH2(PF3)4(g) → RuH2(PF3)4*", "values": "as above"}, {"step": "RuH2(PF3)4* → RuH2(PF3)3* + PF3*", "values": "as above"}, {"step": "RuH2(PF3)3* → RuH(PF3)3* + H*", "values": "as above"}, {"step": "RuH(PF3)3* → Ru(PF3)3* + H*", "values": "as above"}, {"step": "Ru(PF3)3* → Ru(PF3)2* + PF3*", "values": "as above"}, {"step": "Ru(PF3)2* → Ru(PF3)* + PF3*", "values": "as above"}, {"step": "Ru(PF3)* → Ru* + PF3*", "values": "as above"}, {"step": "PF3* → PF3(g)", "times": "4", "values": "as above"}, {"step": "2 H* → H2*", "values": "as above"}, {"step": "H2* → H2(g)", "values": "as above"}, {"step": "Ru* → Ru(s)", "values": "as above"}]}, "by_thermodynamics": {"RuH2(PF3)4": {"reaction": "3 RuSi(s) + RuH2(PF3)4(g) → 4 RuP(s) + 3 SiF4(g) + H2(g)", "electronic energy, and free energy at 200, 300 and 400 °C with each gas at 1 bar, in eV": {"rev-vdW-DF2": [-8.79, -10.88, -11.28, -11.67], "r²SCAN+rVV10": [-8.93, -11.02, -11.42, -11.82], "optB88-vdW": [-9.21, -11.3, -11.7, -12.09], "RPBE": [-8.19, -10.28, -10.68, -11.07]}}, "SiH3CH3": {"reaction": "2 RuSi(s) + SiH3CH3(g) → Ru2Si3(s) + H2(g) + CH4(g)", "electronic energy, and free energy at 200, 300 and 400 °C with each gas at 1 bar, in eV": {"rev-vdW-DF2": [-1.07, -1.46, -1.54, -1.63], "r²SCAN+rVV10": [-0.93, -1.32, -1.41, -1.49], "optB88-vdW": [-1.45, -1.53, -1.62], "RPBE": [-0.89, -1.28, -1.36, -1.45]}}}, "decomposition_in_the_gas": {"method": "Single points in Gaussian bases in our DFT code, on PBE0-D3(BJ) structures, for the single steps that a search with the learned potential OrbMol-v2 found likeliest. Saddles have transition-state theory's rates, and bonds that break without one a ceiling, from rejoining at every collision. The rates are for 10 Pa of the vapour in 100 Pa of N2, and are forward ones alone, so less is lost where the products rejoin. Surfaces, chains and routes of several steps aren't counted, and can be far faster. Against 5 measured rates of silanes' and aluminium alkyls' eliminations at high pressure, the rates were off by a mean factor of 18.1 in ωB97M-V, 19.8 in PBE0-D3(BJ) and 86.0 in r²SCAN-D4. As free-energy barriers, in ωB97M-V, 8 differences between them of over 0.2 eV (0.68 on average) were 29% off, and 100% had the right sign. So ωB97M-V missed our pass mark (tenfold, with differences under 50% off and 85% right in sign). No transition metal's rate was checked, nor the slowing at low pressure. These rates aren't in the simulation.", "RuH2(PF3)4": {"fastest_at_400_°C": "RuH2(PF3)4 → RuH2(PF3)3 + PF3", "log10 of a ceiling on the calculated channels' forward rate per second at 200, 300 and 400 °C": {"ωB97M-V": [-0.7, 2.8, 5.2], "PBE0-D3(BJ)": [-0.5, 2.6, 4.9], "r²SCAN-D4": [-0.1, 2.9, 5.0], "ωB97M(2)": [-1.4, 1.9, 4.3], "CCSD(T)": [-1.1, 2.2, 4.7]}}, "SiH3CH3": {"fastest_at_400_°C": "SiH3CH3 → SiHCH3 + H2", "doubts": ["This molecule is one of the check's. At 915 °C and high pressure, ωB97M-V's rate for single molecules is 1.8 times too slow."], "log10 of the calculated channels' forward rate per second at 200, 300 and 400 °C": {"ωB97M-V": [-14.1, -9.2, -5.7], "PBE0-D3(BJ)": [-12.9, -8.2, -4.9], "r²SCAN-D4": [-12.6, -7.9, -4.7], "ωB97M(2)": [-15.1, -10.0, -6.4], "CCSD(T)": [-14.6, -9.5, -6.0]}}}}, "simulated_growth": {"about": "Simulated every 25 °C. Growth is the metal's atoms a nm² in the last cycle, and counts from 0.15. It's unlimited, as in chemical vapour deposition, if it's over 30 or if a dose of the precursor by itself still deposits over a quarter as much after 200 to 1,900 s of it, on the shared steps, which lack any traps or routes that this cycle's add. That deposit may then still be changing, by tenfold or more. What one reactant deposits otherwise is named at about that share, and etching is a net loss of the metal. Such rates assume an endless supply of gas. Self-limited growth needn't be saturated, since the cycle may clear the residues that stop a reactant by itself. A window is where growth is self-limited, the metal's share of the deposit is within 9 at.% of the film's, the precursor doesn't go on depositing with its residues, and no foreign solid is named. One is named only if it's favoured at the end of every dose (in unlimited growth, of the precursor's), among the elements and the incomplete set of compounds, nearly all binary, that were calculated. The face also has to hold over one atom a nm² of each of its foreign elements, even if only in whole ligands, so a solid may be favoured within a window too. Of several, the one that gains most for each of its atoms is named, though another may be more stable. All four functionals put every checked deposition from a halide, a carbonyl or RuO4 too far uphill, by about half of its enthalpy's mean size, so a lack of growth, or etching, may be false even where they agree.", "doubt": "Any metal from the precursor by itself grows at this compound face's rates, though it would soon cover the face, so such growth may be false. Only thresholds tell the two apart, so it may still rise in step with the dose. ", "rev-vdW-DF2": {"°C": [100, 150, 200, 250, 350, 400], "Ru in a cycle": [0.0067, 0, 0.018, 0.26, 0.37], "Si in a cycle": [0.013, 0, 0.027, 0.15, 0.55], "Ru from the precursor alone": [0, 0.11, 0.11], "the same if its residues can form solids": [0, 4.0, 11, 20], "still_changing_in_the_last_cycle": "125 and 325 to 650 °C", "earlier_cycles_that_did_grow_where_the_last_doesn't,_if_ten_or_more": {"375 °C": 66}, "at_250_°C_where_the_cycles_give_no_growth": {"most_limiting_step": "Ru(PF3)2* → Ru(PF3)* + PF3*, in the dose and purge of RuH2(PF3)4. Made ten times faster both ways, it raises the growth a few cycles later from 0.1 to 0.46, the most of 25 tried that pile up no residue. Over the last 20 of 200 more cycles the mean growth is 0.45 with that haste, and 0.1 without."}}, "r²SCAN+rVV10": {"°C": [100, 150, 200, 250, 350, 400], "Ru in a cycle": [0, 0.0058], "Si in a cycle": [0, 0.0086], "Ru from the precursor alone": [0, 0, 0.91], "the same if its residues can form solids": [0, 0], "still_changing_in_the_last_cycle": "175 and 350 to 425 °C", "at_275_°C_where_the_cycles_give_no_growth": {"most_limiting_step": "C2H2* → C2H2(g), in the dose and purge of RuH2(PF3)4. Its barrier on the bare face is 2.08 eV. Made ten times faster both ways, it raises the growth a few cycles later from 0.086 to 0.22, the most of 25 tried that pile up no residue. Over the last 20 of 200 more cycles the mean growth is 0.26 with that haste, and 0.087 without."}}, "optB88-vdW": {"outcomes": {"50 to 225 °C": "no growth of RuSi, with solid C favoured", "300 to 650 °C": "no growth of RuSi, with solid C favoured; the precursor by itself deposits more if its residues can form RuP"}, "°C": [100, 150, 200, 250, 350, 400], "Ru in a cycle": [0.0075, 0.011, 0.034, 0.03], "Si in a cycle": [0.013, 0.017, 0.05, 0.045], "Ru from the precursor alone": [0], "the same if its residues can form solids": [0, 0.44, 1.5, 4.5, 13], "still_changing_in_the_last_cycle": "125 and 275 to 300 °C", "earlier_cycles_that_did_grow_where_the_last_doesn't,_if_ten_or_more": {"300 °C": 47}, "at_225_°C_where_the_cycles_give_no_growth": {"most_limiting_step": "Ru(PF3)2* → Ru(PF3)* + PF3*, in the dose and purge of RuH2(PF3)4. Made ten times faster both ways, it raises the growth a few cycles later from 0.12 to 0.73, the most of 22 tried that pile up no residue. Over the last 20 of 200 more cycles the mean growth is 0.73 with that haste, and 0.12 without."}}, "RPBE": {"outcomes": {"50 to 275 °C": "no growth of RuSi, with solid C favoured", "300 to 650 °C": "no growth of RuSi"}, "°C": [100, 150, 200, 250, 350, 400], "Ru in a cycle": [0, 0, 0, 0, 0, 0, 0], "Si in a cycle": [0, 0, 0, 0, 0, 0, 0], "Ru from the precursor alone": [0, 0, 0, 0, 0, 0, 0]}, "rev-vdW-DF2, if every adsorbate crowds every other": {"50 to 250 °C": "no growth of RuSi, with solid C favoured", "275 °C": "no growth of RuSi, with solid C favoured; the precursor by itself deposits more if its residues can form Ru2P", "300 to 650 °C": "no growth of RuSi, with solid SiP favoured; the precursor by itself deposits more if its residues can form Ru2P"}}, "one_simulated_cycle": {"about": "Only the largest amounts are given.", "doses": [{"dose": "RuH2(PF3)4", "gases_given_off_less_taken_up": {"PF3(g)": 4.8, "C2H2(g)": 0.028}, "left_after_its_purge": {"Si*": 13, "CHC*": 0.84, "CH2C*": 0.066}, "change_in_solids": {"Ru2Si3(s)": 0.6}}, {"dose": "SiH3CH3", "gases_given_off_less_taken_up": {"H2(g)": 4.7, "C2H2(g)": 0.88}, "left_after_its_purge": {"CHC*": 0.59}, "change_in_solids": {}}]}, "simulated_window_up_to_400_°C": {"rev-vdW-DF2": "none", "r²SCAN+rVV10": "none", "optB88-vdW": "none", "RPBE": "none", "agreement": "No functional has one.", "rev-vdW-DF2, if every adsorbate crowds every other": "none", "self-limited growth, without the window's other conditions": {"rev-vdW-DF2": "300 °C", "r²SCAN+rVV10": "none", "optB88-vdW": "275 °C", "RPBE": "none"}}}